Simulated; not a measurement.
{"formula": "Ca8MgN4", "space_group": "I4/m", "property": "plasma frequency and Fermi velocity", "method": {"name": "r²SCAN", "program": "The DFT code and BoltzTraP2 26.3.1", "known_error": "In our tests on 28 metals, its plasma frequencies missed the measured ones by 13% in the median and were mostly too high, most of all in the magnets Fe and FeSn, at 1.7 and 2.6 times the measured."}, "notes": ["BoltzTraP2 interpolated the bands from 5966 irreducible k-points. The sums over the Fermi surface are at 300 K, without spin–orbit coupling. The plasma frequency is Drude's, unscreened. All electrons are taken to have one mean free path λ, which isn't calculated. Correlations that make electrons heavier are left out.", "These are the figures of the magnetic order that is given, and can change much with that order."], "caution": "Some of these results are doubtful; see the notes after them.", "values": {"plasma_frequency_eV": 2.2, "rms_fermi_velocity_1e5_m_per_s": 4.4, "resistivity_times_mean_free_path_1e-16_ohm_m2": 47.4, "lowest_plasma_frequency_eV": 0.54, "highest_plasma_frequency_eV": 3.74, "resistivity_times_mean_free_path_along_best_axis_1e-16_ohm_m2": 16.7, "resistivity_times_mean_free_path_along_worst_axis_1e-16_ohm_m2": 580, "spin_polarisation_of_current_percent": -5}, "structure": {"cell": {"a": 12.674, "c": 3.598}, "sites": [["Ca", "8h", 0.0417, 0.3341, 0], ["Ca", "8h", 0.2995, 0.3447, 0], ["Mg", "2a", 0, 0, 0], ["N", "8h", 0.1547, 0.6676, 0]], "relaxed_in": "r²SCAN", "starting_structure": "a calculated one from the Alexandria database"}, "ground_state": {"method": "r²SCAN", "program": "dft", "energy_above_hull_meV_per_atom": 56, "magnetic_order": "ferromagnetic", "kind_of_order_is_decided_in_this_method": false}, "notes_on_the_results": {"notes": ["The plasma frequency is 0.54 eV in the ab plane and 3.74 along c, with a root mean square of 2.20.", "The resistivity times λ is 580 × 10⁻¹⁶ Ω m² in the ab plane and 16.7 along c, with a harmonic mean of 47.4.", "The mean plasma frequency is 1.52 eV for the majority spin and 1.60 eV for the minority spin, which add in squares. In these sums the two spins have 0.13 and 0.09 states per eV and atom, with root-mean-square velocities of 3.96 and 4.96 × 10⁵ m/s. With one relaxation time, the current's spin polarisation is 5%, in favour of the minority spin.", "Its free electrons move almost only along one direction. Such a metal often opens a gap by a Peierls distortion, which needs a larger cell or less symmetry than the relaxation allows.", "The remaining notes are on the crystal's structure and ground state.", "The magnetic order is undecided, since no order with opposed spins was tried. DFT often gives a metal weak moments that the real one lacks, so this one's may not be real."]}, "run_times": {"this_property": ["r²SCAN single point with band energies, 17 runs (13 atoms, 324 k-points, spin-polarised): from 21 s (bands at 53 k-points) to 1.9 min (bands at 995 k-points) on 16 vCPUs (AMD EPYC), summing to 15 min.", "BoltzTraP2, band interpolation and Boltzmann transport, 5 runs (13 atoms, 7 bands): from 3 s (53 irreducible k-points) to 18 s (2,061 irreducible k-points) on 4 vCPUs (AMD EPYC), summing to 32 s.", "BoltzTraP2, band interpolation and Boltzmann transport (13 atoms, 7 bands, 5,966 irreducible k-points): 99 s on 32 vCPUs (AMD EPYC).", "Together these used 4.8 vCPU-hours."]}}